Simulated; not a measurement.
{"formula": "Ca12Al14O33", "space_group": "I-4", "property": "the optical frequencies, with the atoms that move in each", "method": {"name": "lattice dynamics at Γ, starting from the crystal as relaxed in HSE06", "program": "our DFT code", "run_in": "HSE06", "as_run": ["Our DFT code calculated the vibrations at Γ by perturbation theory in HSE06, for the relaxed crystal. The force constants come from a coarser k-mesh than usual, and are corrected by the change that r²SCAN shows between the two."], "in_general": "The harmonic frequencies at the zone centre of the primitive cell are calculated in the ground state's own method and magnetic order, for a metal or an insulator. They leave out the longitudinal shift, anharmonicity and the rest of the zone, so they can't show that a crystal is stable. Against 15 or more crystals' measurements, r²SCAN's and HSE06's highest frequency was typically 2 or 3% off, more if soft. Our DFT code gives the force constants, or VASP the forces on displaced atoms, from which our own scripts take them. The scripts impose the crystal's symmetry and the acoustic sum rule, and find the modes.", "caveats": ["The real crystal has an extra oxide ion in a sixth of its cages, at random. This is an ordered model of it."]}, "notes": ["Our DFT code calculated the vibrations at Γ by perturbation theory in HSE06, for the relaxed crystal. The force constants come from a coarser k-mesh than usual, and are corrected by the change that r²SCAN shows between the two."], "values": {"lowest_optical_vibration_at_Γ_in_cm⁻¹": 41, "highest_vibration_at_Γ_without_the_longitudinal_shift_in_cm⁻¹": 933}, "structure": {"cell": {"a": 12.01, "c": 11.91}, "sites": [["Ca", "4e", 0, 0, 0.3224], ["Ca", "4f", 0, 0.5, 0.5142], ["Ca", "8g", 0.1115, 0.2468, 0.123], ["Ca", "8g", 0.1353, 0.7538, 0.6234], ["Al", "2a", 0, 0, 0], ["Al", "2c", 0, 0.5, 0.25], ["Al", "8g", 0.0167, 0.7694, 0.8568], ["Al", "8g", 0.0181, 0.7303, 0.3927], ["Al", "8g", 0.1259, 0.2504, 0.6256], ["O", "2b", 0, 0, 0.5], ["O", "8g", 0.0353, 0.1924, 0.7233], ["O", "8g", 0.0371, 0.3081, 0.5251], ["O", "8g", 0.0577, 0.5972, 0.341], ["O", "8g", 0.0594, 0.8934, 0.9207], ["O", "8g", 0.0671, 0.3177, 0.9364], ["O", "8g", 0.0693, 0.1943, 0.3073], ["O", "8g", 0.1474, 0.7116, 0.8164], ["O", "8g", 0.1534, 0.7796, 0.4271]], "relaxed_in": "HSE06", "starting_structure": "a calculated one from the Alexandria database"}, "notes_on_the_results": {"notes": ["Optical vibrations at Γ in cm⁻¹, each with the element that has the largest share of its kinetic energy: 41 (×2, 76% O), 74 (72% Ca), 80 (×2, 74% O), 106 (47% O), 125 (×2, 52% O), 135 (57% O), 137 (×2, 53% Ca), 142 (56% Ca), 145 (68% Ca), 153 (×2, 46% Ca), 156 (58% Ca), 156 (49% Ca), 157 (×2, 52% Ca), 161 (53% Ca), 162 (50% O), 167 (×2, 77% Ca), 170 (68% Ca), 176 (50% Ca), 176 (×2, 46% Ca), 178 (58% Ca), 181 (45% O), 183 (×2, 55% Ca), 185 (77% Ca), 185 (58% Ca), 190 (48% O), 192 (×2, 52% Ca), 204 (×2, 67% Ca), 209 (54% O), 210 (54% O), 214 (×2, 46% O), 218 (47% Ca), 225 (×2, 53% O), 232 (48% O), 237 (×2, 49% O), 238 (49% O), 240 (68% O), 248 (69% O), 248 (51% Ca), 250 (×2, 54% Ca), 252 (44% Ca), 259 (×2, 58% O), 260 (68% Ca), 261 (48% Ca), 265 (×2, 60% Ca), 267 (57% O), 272 (63% O), 272 (×2, 57% O), 275 (60% O), 277 (64% O), 280 (×2, 60% O), 282 (45% O), 291 (×2, 57% O), 294 (58% O), 298 (68% O), 304 (71% O), 308 (×2, 63% O), 311 (78% O), 314 (81% O), 317 (×2, 70% O), 324 (81% O), 336 (85% O), 339 (×2, 54% O), 346 (70% O), 346 (49% O), 348 (×2, 49% O), 352 (49% O), 359 (×2, 56% O), 363 (69% O), 382 (69% O), 385 (×2, 74% O), 391 (78% O), 392 (80% O), 404 (×2, 62% O), 407 (80% O), 412 (×2, 78% O), 412 (76% O), 413 (64% O), 420 (74% O), 422 (×2, 75% O), 424 (77% O), 435 (77% O), 441 (×2, 78% O), 442 (74% O), 442 (79% O), 452 (62% O), 460 (×2, 60% O), 509 (×2, 57% O), 517 (62% O), 521 (69% O), 523 (62% O), 544 (61% O), 565 (67% O), 576 (×2, 59% O), 579 (61% O), 580 (55% Al), 590 (×2, 52% Al), 599 (57% O), 608 (×2, 64% Al), 611 (54% Al), 622 (×2, 68% Al), 623 (51% Al), 632 (66% Al), 636 (71% Al), 645 (56% Al), 654 (×2, 63% Al), 775 (71% O), 783 (×2, 58% O), 785 (59% O), 815 (75% O), 815 (×2, 70% O), 818 (62% O), 821 (74% O), 824 (×2, 67% O), 833 (×2, 74% O), 841 (74% O), 849 (72% O), 851 (72% O), 852 (×2, 72% O), 858 (55% O), 879 (79% O), 888 (83% O), 888 (×2, 76% O), 889 (86% O), 895 (86% O), 899 (×2, 82% O), 919 (81% O), 920 (76% O), 929 (×2, 75% O), 933 (74% O). In a polar crystal these are the transverse frequencies.", "Each element's frequency in cm⁻¹, if one of its atoms moved in every primitive cell, all in step, with the other atoms held, as a root mean square over sites and directions: Ca 232, Al 549 and O 524. The root mean square of all the frequencies at Γ, with the three acoustic ones as zero, is 486 cm⁻¹."]}, "run_times": {"this_calculation": ["Our DFT code, HSE06 DFPT Γ-point phonons with their ground state (59 atoms, 4 k-points): 22 min on 32 vCPUs (AMD EPYC).", "Our DFT code, r²SCAN DFPT Γ-point phonons with their ground state, 2 runs (59 atoms): 81 s (4 k-points) and 7.4 min (3×3×3 k-mesh) on 16 vCPUs (AMD EPYC).", "Together these used 14 vCPU-hours."]}}